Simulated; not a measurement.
{"formula": "GeTeSe", "space_group": "Pmm2", "property": "plasma frequency and Fermi velocity", "method": {"name": "r²SCAN+rVV10", "program": "The DFT code and BoltzTraP2 26.3.1", "known_error": "In our tests on 28 metals, its plasma frequencies missed the measured ones by 13% in the median and were mostly too high, most of all in the magnets Fe and FeSn, at 1.7 and 2.6 times the measured."}, "notes": ["BoltzTraP2 interpolated the bands from 972 irreducible k-points. The sums over the Fermi surface are at 300 K, without spin–orbit coupling. The plasma frequency is Drude's, unscreened. All electrons are taken to have one mean free path λ, which isn't calculated. Correlations that make electrons heavier are left out."], "structure": {"cell": {"a": 3.701, "b": 3.928, "c": 5.898}, "sites": [["Ge", "1a", 0, 0, 0], ["Te", "1b", 0, 0.5, 0.2921], ["Se", "1c", 0.5, 0, 0.7395]], "relaxed_in": "r²SCAN+rVV10", "starting_structure": "a calculated one from the Alexandria database"}, "values": {"plasma_frequency_eV": 2.83, "rms_fermi_velocity_1e5_m_per_s": 5.62, "resistivity_times_mean_free_path_1e-16_ohm_m2": 36.5, "lowest_plasma_frequency_eV": 2.33, "highest_plasma_frequency_eV": 3.58, "resistivity_times_mean_free_path_along_best_axis_1e-16_ohm_m2": 23.1, "resistivity_times_mean_free_path_along_worst_axis_1e-16_ohm_m2": 52.1}, "ground_state": {"method": "r²SCAN+rVV10", "program": "dft", "energy_above_hull_meV_per_atom": 71, "magnetic_order": "none"}, "notes_on_the_results": {"notes": ["The plasma frequency is 3.58 eV along a, 2.41 along c and 2.33 along b, with a root mean square of 2.83. On their own k-mesh, these sums have 0.28 states per eV and atom at the Fermi level.", "The resistivity times λ is 23.1 × 10⁻¹⁶ Ω m² along a, 50.8 along b and 52.1 along c, with a harmonic mean of 36.5."]}, "run_times": {"this_property": ["r²SCAN+rVV10 single point with band energies, 4 runs (3 atoms, 540 k-points): from 13 s (bands at 160 k-points) to 17 s (bands at 320 k-points) on 4 vCPUs (AMD EPYC), summing to 61 s.", "r²SCAN+rVV10 single point with band energies (3 atoms, 540 k-points, bands at 972 k-points): 9 s on 16 vCPUs (AMD EPYC).", "BoltzTraP2, band interpolation and Boltzmann transport, 3 runs (3 atoms, 2 bands): from 5 s (160 irreducible k-points) to 8 s (972 irreducible k-points) on 4 vCPUs (AMD EPYC), summing to 18 s.", "Together these used 7.7 vCPU-minutes."]}}